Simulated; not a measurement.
{"formula": "Ba2Mo3O10", "space_group": "C2/m", "property": "infrared spectrum", "method": {"name": "r²SCAN+U (U = 2.7 eV on Mo), from the harmonic vibrations at Γ and the Born charges, with those charges from Berry phases, and with the electronic permittivity in HSE06", "program": "dft", "known_error": "In our tests of r²SCAN on 200 measured infrared and Raman lines of 41 crystals, half of the frequencies were within 1.6% and nine in ten within 7%, soft ones worst, but no intensity was compared with a measurement; none of those tests was on a magnet."}, "notes": ["In our tests HSE06's electronic permittivity was 5% below the measured one in MnO, and 7 to 25% below PBEsol+U's in four oxides.", "By symmetry, the optical modes are 24Ag + 18Bg, seen in Raman spectra alone; and 18Au + 27Bu, seen in infrared spectra alone.", "Only a few kinds of bond are examined in naming a mode's motion, so it may also stretch others.", "The magnetic order has less symmetry than the atoms, and the modes are averaged over its domains, so any splitting that it causes is left out.", "The lines are at their harmonic, transverse frequencies. Stability away from Γ wasn't calculated. Intensities are areas, averaged over directions and for a mole of the formula as it's written. A relative one has the largest as 100, and is null where symmetry forbids the line. Brackets give the direction of the field that is absorbed. Only the main shares of the kinetic energy are given.", "The remaining notes are on the crystal's structure and ground state.", "The gap in r²SCAN+U may be too narrow, but a U on Mo or W can also open a gap in a crystal that is really a metal.", "r²SCAN+U can choose the wrong magnetic order, or give one to a crystal that really has none.", "A U can give moments to a compound with one d electron that really has none, as it does the metal SrVO₃, and VO₂, whose ions really pair."], "caution": "Some of these results are doubtful; see the notes after them.", "values": {"infrared_active_lines": 45, "strongest_line_cm-1": 600, "its_intensity_km_per_mol": 2920, "total_intensity_km_per_mol": 20942, "highest_polar_longitudinal_frequency_cm-1": 868, "lines": [{"frequency_cm-1": 42, "symmetry": "Bg", "relative_intensity": null, "raman_active": true, "kinetic_energy": "Ba 54%, Mo 35%"}, {"frequency_cm-1": 57, "symmetry": "Au (∥ b)", "relative_intensity": 4, "raman_active": false, "kinetic_energy": "Ba 54%, O 40%"}, {"frequency_cm-1": 64, "symmetry": "Bu (⊥ b)", "relative_intensity": 10, "raman_active": false, "kinetic_energy": "Ba 63%, O 20%, Mo 17%"}, {"frequency_cm-1": 71, "symmetry": "Bu (⊥ b)", "relative_intensity": 3, "raman_active": false, "kinetic_energy": "Ba 54%, Mo 27%, O 19%"}, {"frequency_cm-1": 71, "symmetry": "Ag", "relative_intensity": null, "raman_active": true, "kinetic_energy": "Ba 91%"}, {"frequency_cm-1": 80, "symmetry": "Bg", "relative_intensity": null, "raman_active": true, "kinetic_energy": "Ba 91%"}, {"frequency_cm-1": 81, "symmetry": "Ag", "relative_intensity": null, "raman_active": true, "kinetic_energy": "Ba 92%"}, {"frequency_cm-1": 91, "symmetry": "Au (∥ b)", "relative_intensity": 0, "raman_active": false, "kinetic_energy": "O 46%, Ba 31%, Mo 23%"}, {"frequency_cm-1": 91, "symmetry": "Bu (⊥ b)", "relative_intensity": 1, "raman_active": false, "kinetic_energy": "Ba 44%, Mo 38%, O 18%"}, {"frequency_cm-1": 91, "symmetry": "Ag", "relative_intensity": null, "raman_active": true, "kinetic_energy": "Ba 93%"}, {"frequency_cm-1": 94, "symmetry": "Bu (⊥ b)", "relative_intensity": 10, "raman_active": false, "kinetic_energy": "Ba 59%, O 24%, Mo 17%"}, {"frequency_cm-1": 94, "symmetry": "Au (∥ b)", "relative_intensity": 3, "raman_active": false, "kinetic_energy": "Ba 58%, O 26%, Mo 15%"}, {"frequency_cm-1": 112, "symmetry": "Bu (⊥ b)", "relative_intensity": 5, "raman_active": false, "kinetic_energy": "Ba 71%, Mo 20%"}, {"frequency_cm-1": 114, "symmetry": "Ag", "relative_intensity": null, "raman_active": true, "kinetic_energy": "Ba 93%"}, {"frequency_cm-1": 116, "symmetry": "Bg", "relative_intensity": null, "raman_active": true, "kinetic_energy": "Ba 42%, Mo 38%, O 20%"}, {"frequency_cm-1": 122, "symmetry": "Au (∥ b)", "relative_intensity": 5, "raman_active": false, "kinetic_energy": "Mo 48%, O 46%"}, {"frequency_cm-1": 125, "symmetry": "Bu (⊥ b)", "relative_intensity": 24, "raman_active": false, "kinetic_energy": "O 39%, Mo 38%, Ba 23%"}, {"frequency_cm-1": 140, "symmetry": "Ag", "relative_intensity": null, "raman_active": true, "kinetic_energy": "Mo 66%, O 17%, Ba 17%"}, {"frequency_cm-1": 142, "symmetry": "Au (∥ b)", "relative_intensity": 16, "raman_active": false, "kinetic_energy": "Mo 55%, O 38%"}, {"frequency_cm-1": 147, "symmetry": "Bg", "relative_intensity": null, "raman_active": true, "kinetic_energy": "O 78%, Mo 22%"}, {"frequency_cm-1": 151, "symmetry": "Bg", "relative_intensity": null, "raman_active": true, "kinetic_energy": "Mo 54%, O 39%"}, {"frequency_cm-1": 160, "symmetry": "Ag", "relative_intensity": null, "raman_active": true, "kinetic_energy": "O 68%, Mo 24%"}, {"frequency_cm-1": 162, "symmetry": "Bu (⊥ b)", "relative_intensity": 41, "raman_active": false, "kinetic_energy": "O 66%, Mo 30%"}, {"frequency_cm-1": 185, "symmetry": "Bu (⊥ b)", "relative_intensity": 16, "raman_active": false, "kinetic_energy": "O 87%"}, {"frequency_cm-1": 185, "symmetry": "Ag", "relative_intensity": null, "raman_active": true, "kinetic_energy": "O 72%, Mo 26%"}, {"frequency_cm-1": 194, "symmetry": "Bg", "relative_intensity": null, "raman_active": true, "kinetic_energy": "O 66%, Mo 32%"}, {"frequency_cm-1": 196, "symmetry": "Au (∥ b)", "relative_intensity": 0, "raman_active": false, "kinetic_energy": "O 79%, Mo 20%"}, {"frequency_cm-1": 203, "symmetry": "Bg", "relative_intensity": null, "raman_active": true, "kinetic_energy": "O 57%, Mo 42%"}, {"frequency_cm-1": 217, "symmetry": "Bu (⊥ b)", "relative_intensity": 29, "raman_active": false, "kinetic_energy": "O 55%, Mo 45%"}, {"frequency_cm-1": 218, "symmetry": "Au (∥ b)", "relative_intensity": 0, "raman_active": false, "kinetic_energy": "O 82%, Mo 15%"}, {"frequency_cm-1": 220, "symmetry": "Bg", "relative_intensity": null, "raman_active": true, "kinetic_energy": "Mo 51%, O 49%"}, {"frequency_cm-1": 222, "symmetry": "Bu (⊥ b)", "relative_intensity": 4, "raman_active": false, "kinetic_energy": "Mo 72%, O 28%"}, {"frequency_cm-1": 233, "symmetry": "Au (∥ b)", "relative_intensity": 3, "raman_active": false, "kinetic_energy": "O 93%"}, {"frequency_cm-1": 236, "symmetry": "Bg", "relative_intensity": null, "raman_active": true, "kinetic_energy": "O 86%"}, {"frequency_cm-1": 240, "symmetry": "Ag", "relative_intensity": null, "raman_active": true, "kinetic_energy": "Mo 64%, O 35%"}, {"frequency_cm-1": 249, "symmetry": "Bu (⊥ b)", "relative_intensity": 34, "raman_active": false, "kinetic_energy": "O 64%, Mo 36%"}, {"frequency_cm-1": 251, "symmetry": "Bg", "relative_intensity": null, "raman_active": true, "kinetic_energy": "O 65%, Mo 33%"}, {"frequency_cm-1": 255, "symmetry": "Ag", "relative_intensity": null, "raman_active": true, "kinetic_energy": "O 64%, Mo 36%"}, {"frequency_cm-1": 259, "symmetry": "Ag", "relative_intensity": null, "raman_active": true, "kinetic_energy": "Mo 58%, O 41%"}, {"frequency_cm-1": 270, "symmetry": "Bu (⊥ b)", "relative_intensity": 9, "raman_active": false, "kinetic_energy": "O 97%"}, {"frequency_cm-1": 278, "symmetry": "Ag", "relative_intensity": null, "raman_active": true, "kinetic_energy": "O 66%, Mo 33%"}, {"frequency_cm-1": 289, "symmetry": "Bu (⊥ b)", "relative_intensity": 22, "raman_active": false, "kinetic_energy": "O 88%"}, {"frequency_cm-1": 293, "symmetry": "Ag", "relative_intensity": null, "raman_active": true, "kinetic_energy": "Mo 61%, O 39%"}, {"frequency_cm-1": 301, "symmetry": "Au (∥ b)", "relative_intensity": 3, "raman_active": false, "kinetic_energy": "O 98%"}, {"frequency_cm-1": 312, "symmetry": "Bg", "relative_intensity": null, "raman_active": true, "kinetic_energy": "O 98%"}, {"frequency_cm-1": 315, "symmetry": "Au (∥ b)", "relative_intensity": 6, "raman_active": false, "kinetic_energy": "O 96%"}, {"frequency_cm-1": 317, "symmetry": "Ag", "relative_intensity": null, "raman_active": true, "kinetic_energy": "O 89%"}, {"frequency_cm-1": 319, "symmetry": "Bu (⊥ b)", "relative_intensity": 10, "raman_active": false, "kinetic_energy": "O 83%, Mo 17%"}, {"frequency_cm-1": 346, "symmetry": "Ag", "relative_intensity": null, "raman_active": true, "kinetic_energy": "O 87%"}, {"frequency_cm-1": 347, "symmetry": "Bu (⊥ b)", "relative_intensity": 14, "raman_active": false, "kinetic_energy": "O 87%"}, {"frequency_cm-1": 347, "symmetry": "Bg", "relative_intensity": null, "raman_active": true, "kinetic_energy": "O 97%"}, {"frequency_cm-1": 359, "symmetry": "Au (∥ b)", "relative_intensity": 36, "raman_active": false, "kinetic_energy": "O 82%, Mo 18%"}, {"frequency_cm-1": 373, "symmetry": "Ag", "relative_intensity": null, "raman_active": true, "kinetic_energy": "O 88%"}, {"frequency_cm-1": 381, "symmetry": "Bg", "relative_intensity": null, "raman_active": true, "kinetic_energy": "O 58%, Mo 41%", "motion": "stretches Mo–O"}, {"frequency_cm-1": 395, "symmetry": "Bu (⊥ b)", "relative_intensity": 3, "raman_active": false, "kinetic_energy": "O 82%, Mo 18%"}, {"frequency_cm-1": 402, "symmetry": "Au (∥ b)", "relative_intensity": 6, "raman_active": false, "kinetic_energy": "O 94%"}, {"frequency_cm-1": 402, "symmetry": "Bu (⊥ b)", "relative_intensity": 0, "raman_active": false, "kinetic_energy": "O 87%"}, {"frequency_cm-1": 403, "symmetry": "Ag", "relative_intensity": null, "raman_active": true, "kinetic_energy": "O 93%"}, {"frequency_cm-1": 417, "symmetry": "Au (∥ b)", "relative_intensity": 3, "raman_active": false, "kinetic_energy": "O 95%"}, {"frequency_cm-1": 422, "symmetry": "Au (∥ b)", "relative_intensity": 11, "raman_active": false, "kinetic_energy": "O 90%"}, {"frequency_cm-1": 426, "symmetry": "Bu (⊥ b)", "relative_intensity": 4, "raman_active": false, "kinetic_energy": "O 95%"}, {"frequency_cm-1": 426, "symmetry": "Ag", "relative_intensity": null, "raman_active": true, "kinetic_energy": "O 93%"}, {"frequency_cm-1": 433, "symmetry": "Bu (⊥ b)", "relative_intensity": 0, "raman_active": false, "kinetic_energy": "O 87%"}, {"frequency_cm-1": 435, "symmetry": "Bg", "relative_intensity": null, "raman_active": true, "kinetic_energy": "O 100%"}, {"frequency_cm-1": 506, "symmetry": "Bg", "relative_intensity": null, "raman_active": true, "kinetic_energy": "O 99%", "motion": "stretches Mo–O"}, {"frequency_cm-1": 511, "symmetry": "Bg", "relative_intensity": null, "raman_active": true, "kinetic_energy": "O 99%", "motion": "stretches Mo–O"}, {"frequency_cm-1": 513, "symmetry": "Bu (⊥ b)", "relative_intensity": 20, "raman_active": false, "kinetic_energy": "O 91%", "motion": "stretches Mo–O"}, {"frequency_cm-1": 562, "symmetry": "Au (∥ b)", "relative_intensity": 43, "raman_active": false, "kinetic_energy": "O 94%", "motion": "stretches Mo–O"}, {"frequency_cm-1": 564, "symmetry": "Ag", "relative_intensity": null, "raman_active": true, "kinetic_energy": "O 89%", "motion": "stretches Mo–O"}, {"frequency_cm-1": 569, "symmetry": "Bu (⊥ b)", "relative_intensity": 89, "raman_active": false, "kinetic_energy": "O 95%", "motion": "stretches Mo–O"}, {"frequency_cm-1": 600, "symmetry": "Bu (⊥ b)", "relative_intensity": 100, "raman_active": false, "kinetic_energy": "O 92%", "motion": "stretches Mo–O"}, {"frequency_cm-1": 601, "symmetry": "Ag", "relative_intensity": null, "raman_active": true, "kinetic_energy": "O 93%", "motion": "stretches Mo–O"}, {"frequency_cm-1": 614, "symmetry": "Ag", "relative_intensity": null, "raman_active": true, "kinetic_energy": "O 84%, Mo 16%", "motion": "stretches Mo–O"}, {"frequency_cm-1": 619, "symmetry": "Bu (⊥ b)", "relative_intensity": 1, "raman_active": false, "kinetic_energy": "O 82%, Mo 18%", "motion": "stretches Mo–O"}, {"frequency_cm-1": 638, "symmetry": "Au (∥ b)", "relative_intensity": 21, "raman_active": false, "kinetic_energy": "O 98%", "motion": "stretches Mo–O"}, {"frequency_cm-1": 650, "symmetry": "Bg", "relative_intensity": null, "raman_active": true, "kinetic_energy": "O 86%", "motion": "stretches Mo–O"}, {"frequency_cm-1": 688, "symmetry": "Ag", "relative_intensity": null, "raman_active": true, "kinetic_energy": "O 85%", "motion": "stretches Mo–O"}, {"frequency_cm-1": 702, "symmetry": "Bu (⊥ b)", "relative_intensity": 40, "raman_active": false, "kinetic_energy": "O 87%", "motion": "stretches Mo–O"}, {"frequency_cm-1": 728, "symmetry": "Bu (⊥ b)", "relative_intensity": 17, "raman_active": false, "kinetic_energy": "O 83%, Mo 17%", "motion": "stretches Mo–O"}, {"frequency_cm-1": 760, "symmetry": "Bg", "relative_intensity": null, "raman_active": true, "kinetic_energy": "O 86%", "motion": "stretches Mo–O"}, {"frequency_cm-1": 768, "symmetry": "Au (∥ b)", "relative_intensity": 39, "raman_active": false, "kinetic_energy": "O 81%, Mo 19%", "motion": "stretches Mo–O"}, {"frequency_cm-1": 782, "symmetry": "Au (∥ b)", "relative_intensity": 0, "raman_active": false, "kinetic_energy": "O 100%", "motion": "stretches Mo–O"}, {"frequency_cm-1": 804, "symmetry": "Ag", "relative_intensity": null, "raman_active": true, "kinetic_energy": "O 96%", "motion": "stretches Mo–O"}, {"frequency_cm-1": 825, "symmetry": "Bu (⊥ b)", "relative_intensity": 4, "raman_active": false, "kinetic_energy": "O 96%", "motion": "stretches Mo–O"}, {"frequency_cm-1": 835, "symmetry": "Ag", "relative_intensity": null, "raman_active": true, "kinetic_energy": "O 98%", "motion": "stretches Mo–O"}, {"frequency_cm-1": 853, "symmetry": "Bu (⊥ b)", "relative_intensity": 8, "raman_active": false, "kinetic_energy": "O 97%", "motion": "stretches Mo–O"}, {"frequency_cm-1": 874, "symmetry": "Ag", "relative_intensity": null, "raman_active": true, "kinetic_energy": "O 92%", "motion": "stretches Mo–O"}]}, "structure": {"cell": {"a": 18.464, "b": 6.118, "c": 7.851, "beta": 113.03}, "sites": [["Ba", "4i", 0.1088, 0, 0.7203], ["Ba", "4i", 0.2106, 0, 0.3123], ["Mo", "4g", 0, 0.2384, 0], ["Mo", "4i", 0.3161, 0, 0.9856], ["Mo", "4i", 0.4215, 0, 0.5423], ["O", "4e", 0.25, 0.25, 0], ["O", "4h", 0, 0.2992, 0.5], ["O", "4i", 0.024, 0, 0.1807], ["O", "4i", 0.2735, 0, 0.7375], ["O", "4i", 0.3681, 0, 0.2473], ["O", "4i", 0.473, 0, 0.8014], ["O", "8j", 0.1027, 0.2672, 0.0194], ["O", "8j", 0.1427, 0.2744, 0.4819]], "relaxed_in": "r²SCAN+U (U = 2.7 eV on Mo)", "starting_structure": "a calculated one from the Alexandria database"}, "ground_state": {"method": "r²SCAN+U", "program": "dft", "energy_above_hull_meV_per_atom": 90, "magnetic_order": "antiferromagnetic"}, "notes_on_the_results": {"notes": ["The second strongest line, at 569 cm⁻¹, is 89% as strong as the strongest, so a small error could make them change places.", "The Born charges, as means over directions and each element's atoms, are 3.03 for Ba, 6.48 for Mo and −2.55 for O. A line's dipole needn't follow from the mean Born charges, since their principal values run from 2.54 to 3.69 for Ba, from 4.08 to 8.59 for Mo and from −6.56 to −0.81 for O.", "The remaining notes are on the crystal's structure and ground state.", "A U works against bonds between atoms of Mo or W, and favours moments in their place. In this crystal, atoms of Mo or W have moments, and their polyhedra share edges or faces. Not all such neighbours really bond. But if these do, their moments, their couplings and the gap may be false, and a form with shorter bonds may be more stable. An oxide may also seem much more stable than it is: of 36 with such moments, the U lowered the energy above the hull in 28, and by over 100 meV per atom in 11."]}, "run_times": {"this_property": ["r²SCAN+U finite-difference Γ-point phonons with their ground state (30 atoms, 72 k-points, spin-polarised): 82 min on 16 vCPUs (AMD EPYC).", "r²SCAN+U single point with Berry-phase polarisation, 91 runs (30 atoms, 120 k-points, spin-polarised): 56 s to 3.0 min each on 16 vCPUs, summing to 2.2 h.", "HSE06 single point (30 atoms, 36 k-points, spin-polarised): 44 min on 16 vCPUs (AMD EPYC).", "HSE06 DFPT permittivity and Born charges with their ground state (30 atoms, 36 k-points, further k-points of its own for the field's response, spin-polarised): 41 min on 32 vCPUs (Intel Xeon).", "Together these used 92 vCPU-hours."]}}